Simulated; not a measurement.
{"pair": "Pd–Os", "atomic_numbers": [46, 76], "series": ["Short-range repulsion between Pd and another atom", "Short-range repulsion between Os and another atom"], "about": "The energy of two neutral atoms as they're pushed together, over that of the separate atoms in the same method. It sets how an ion scatters and slows in plasma etching, sputtering and implantation. Each value is that of the lowest electronic state found with the nuclei at rest. A real collision can be too fast to stay in that state, and can eject electrons, and in a solid the neighbours change the last few eV.", "method": "All-electron calculations in PySCF, spin-unrestricted, with scalar relativity (spin-free X2C), Gaussian nuclei, density fitting and no spin–orbit coupling. The basis is Dyall's uncontracted all-electron triple-zeta one, to which we added even-tempered diffuse functions, and d and f functions in its gaps. It has no counterpoise correction. Of the functionals, r²SCAN is the main one, and only ωB97M-V has a term for dispersion.", "search": "At each distance r²SCAN searched the spins and the numbers of filled σ, π, δ and φ orbitals, in the like double-zeta basis, with real orbitals and the symmetry C2v. It moved one electron at a time, tried the neighbouring distances' configurations and orbitals, and tried opposite spins on the two atoms. The other methods ranked up to twelve of its configurations within 2 eV of its lowest, in that basis. Its own lowest few and each of theirs were then run in the triple-zeta basis, where each method gives its lowest. They all start from r²SCAN's orbitals, so they can miss a state that it puts higher or lacks, as where Hartree–Fock would part the two spins further, or slide into another of the same symmetry. No solution's stability was tested, so one may be a saddle point, and too high. For each free atom, up to eight within 2 eV were run in every method. A d-block atom was also run from every high-spin filling of its s and d orbitals, and of their hybrids. Under about 100 eV, Hartree–Fock then made a like search of its own for the pair, and gives the lower of its two results. MP2 and CCSD(T) weren't run on that search's states.", "correlated_methods": "CCSD(T) is unrestricted MP2 in the triple-zeta basis, plus the difference between CCSD(T) and MP2 in the double-zeta one, without its highest empty orbitals. For the pair it's the lowest over the configurations that are lowest in r²SCAN, ωB97M-V or MP2. A run with an amplitude over 0.6 has broken down, and isn't counted, for the pair or for an atom. CCSD(T) also needs the same Hartree–Fock determinant in both bases. So under 100 eV it isn't given where a jump in the difference between their MP2 correlation energies suggests otherwise, as at about 0.2% of points. MP2 and CCSD(T) correlate the outer 18 of the 122 electrons, and are given only at distances where a gap still lies between those and the rest. In MP2 tests of four heavy pairs that freeze shallow shells, that raised the repulsion by up to 4% at 20 to 110 eV, and by up to 16% at a few eV.", "formulas": "ZBL, Kr–C and Molière aren't calculations of this pair. They're the general screened Coulomb formulas that simulators of sputtering and implantation use, with the last two on Firsov's screening length, as in SDTrimSP's manual (Mutzke et al., report IPP 2019-02).", "numerical_checks": "A sample of 89 pairs was searched again, about twice as widely. Atoms with open d shells are the hardest to search, and there is one such atom in 39 of those pairs, and two in 14. Of the sample's 1845 distances, the second search was over 0.05 eV lower at 5 (at worst by 0.08 eV, for Mg–La at 2.2 Å, or 4% of its energy of 2.11 eV), and the first at 4 (at worst by 0.12 eV, for Br–Zr at 2 Å, or 7.1% of its energy of -1.67 eV). At 24 test geometries of 12 pairs, a much finer grid, exact integrals on the same density, and dropping fewer nearly dependent functions each moved r²SCAN's repulsion by at most 0.004 eV, and at most 0.7%.", "lab_check": "This sort of pair hasn't been checked against measurements, which we have only for pairs of noble gases. Pairs of noble gases missed our check against 26 curves of 14 pairs, which were fitted to the scattering of fast beams between 1954 and 1974, and mostly come from one review (Leonas, Sov. Phys. Usp. 15, 266 (1973)). At the middles of those curves, from 0.4 to 78 eV, r²SCAN's closest approach is off by a mean 5.4% (the mark was 5%, the signed mean is +3.7% and the worst 13%), CCSD(T)'s by 5.4% and the ZBL formula's by 9.7%. In its changes between pairs, of a mean 0.61 Å, r²SCAN is off by 21% (the mark was a third), with the right sign in 219 of the 222 over 0.1 Å.", "doubts": ["All the methods lack spin–orbit coupling, which is strong in Os. In rough tests of six pairs with W, Pt, Pb or Bi (smeared r²SCAN without spin, in the double-zeta basis), it raised the repulsion by 8 to 48% at 2 to 5 eV, and moved it by up to 5% near 35 eV, and by at most 0.6% over 200 eV. So the last few eV are probably too low, and the free atom's spin needn't be the real one's.", "Some of these results are doubtful; see the notes after them."], "free_atoms_in_r²SCAN": {"Pd": {"spin": 0, "highest_filled_level_eV": -4.03, "spin_in_other_methods": {"Hartree–Fock": 2}}, "Os": {"spin": 4, "highest_filled_level_eV": -5.02}}, "energies_eV": [{"distance_Å": 0.4, "r²SCAN": 7846.4, "LDA": 7826.3, "PBE0": 7841.7, "ωB97M-V": 7846.7, "Hartree–Fock": 7854.8, "MP2": 7853.5, "CCSD(T)": 7853.6, "ZBL": 8572.0, "Kr–C": 7527.1, "Molière": 9080.5}, {"distance_Å": 0.45, "r²SCAN": 5426.6, "LDA": 5411.0, "PBE0": 5422.9, "ωB97M-V": 5426.9, "Hartree–Fock": 5431.0, "ZBL": 6045.7, "Kr–C": 5245.1, "Molière": 6576.0}, {"distance_Å": 0.5, "r²SCAN": 3846.6, "LDA": 3834.0, "PBE0": 3844.1, "ωB97M-V": 3847.4, "Hartree–Fock": 3850.9, "ZBL": 4362.0, "Kr–C": 3737.8, "Molière": 4834.5}, {"distance_Å": 0.6, "r²SCAN": 2084.7, "LDA": 2075.9, "PBE0": 2083.6, "ωB97M-V": 2086.3, "Hartree–Fock": 2088.9, "ZBL": 2393.5, "Kr–C": 2001.7, "Molière": 2698.2}, {"distance_Å": 0.7, "r²SCAN": 1193.3, "LDA": 1186.4, "PBE0": 1192.8, "ωB97M-V": 1195.0, "Hartree–Fock": 1197.9, "ZBL": 1384.7, "Kr–C": 1130.4, "Molière": 1551.9}, {"distance_Å": 0.8, "r²SCAN": 693.3, "LDA": 687.9, "PBE0": 693.0, "ωB97M-V": 694.9, "Hartree–Fock": 697.6, "ZBL": 833.3, "Kr–C": 662.9, "Molière": 911.8}, {"distance_Å": 0.9, "r²SCAN": 409.2, "LDA": 405.2, "PBE0": 409.1, "ωB97M-V": 410.7, "Hartree–Fock": 412.7, "ZBL": 517.6, "Kr–C": 399.4, "Molière": 544.3}, {"distance_Å": 1.0, "r²SCAN": 246.3, "LDA": 243.1, "PBE0": 246.4, "ωB97M-V": 247.7, "Hartree–Fock": 249.3, "MP2": 248.4, "CCSD(T)": 248.7, "ZBL": 330.1, "Kr–C": 245.5, "Molière": 329.0}, {"distance_Å": 1.1, "r²SCAN": 150.3, "LDA": 147.4, "PBE0": 150.3, "ωB97M-V": 151.4, "Hartree–Fock": 153.2, "MP2": 151.7, "CCSD(T)": 152.1, "ZBL": 215.6, "Kr–C": 153.1, "Molière": 200.9}, {"distance_Å": 1.2, "r²SCAN": 92.1, "LDA": 89.33, "PBE0": 92.28, "ωB97M-V": 93.21, "Hartree–Fock": 95.62, "MP2": 92.96, "CCSD(T)": 93.48, "ZBL": 143.7, "Kr–C": 96.57, "Molière": 123.7}, {"distance_Å": 1.3, "r²SCAN": 56.34, "LDA": 53.61, "PBE0": 56.64, "ωB97M-V": 57.44, "Hartree–Fock": 60.46, "MP2": 56.71, "CCSD(T)": 57.43, "ZBL": 97.68, "Kr–C": 61.45, "Molière": 76.66}, {"distance_Å": 1.4, "r²SCAN": 34.34, "LDA": 31.72, "PBE0": 34.8, "ωB97M-V": 35.58, "Hartree–Fock": 39.0, "MP2": 34.36, "CCSD(T)": 35.31, "ZBL": 67.54, "Kr–C": 39.39, "Molière": 47.81}, {"distance_Å": 1.5, "r²SCAN": 20.45, "LDA": 18.19, "PBE0": 21.05, "ωB97M-V": 21.99, "Hartree–Fock": 25.51, "MP2": 20.58, "CCSD(T)": 21.7, "ZBL": 47.43, "Kr–C": 25.39, "Molière": 29.97}, {"distance_Å": 1.6, "r²SCAN": 11.79, "LDA": 9.697, "PBE0": 12.52, "ωB97M-V": 13.45, "Hartree–Fock": 16.72, "MP2": 11.96, "CCSD(T)": 13.02, "ZBL": 33.78, "Kr–C": 16.45, "Molière": 18.87}, {"distance_Å": 1.8, "r²SCAN": 2.236, "LDA": 0.896, "PBE0": 3.172, "ωB97M-V": 4.157, "Hartree–Fock": 6.839, "MP2": 3.427, "CCSD(T)": 3.684, "ZBL": 17.76, "Kr–C": 6.986, "Molière": 7.565}, {"distance_Å": 2.0, "r²SCAN": -1.47, "LDA": -2.607, "PBE0": -0.69, "ωB97M-V": 0.141, "Hartree–Fock": 2.243, "MP2": -0.375, "CCSD(T)": -0.302, "ZBL": 9.704, "Kr–C": 3.006, "Molière": 3.071}, {"distance_Å": 2.2, "r²SCAN": -2.662, "LDA": -3.602, "PBE0": -1.976, "ωB97M-V": -1.264, "Hartree–Fock": 0.414, "MP2": -1.597, "CCSD(T)": -1.658, "ZBL": 5.458, "Kr–C": 1.306, "Molière": 1.259}], "closest_approach": {"about": "The turning point of a head-on collision with that energy in the centre-of-mass frame, by interpolating each method's energies.", "values": [{"energy_eV": 1, "distance_Å": {"r²SCAN": 1.848, "LDA": 1.796, "PBE0": 1.887, "ωB97M-V": 1.936, "Hartree–Fock": 2.105, "MP2": 1.902, "CCSD(T)": 1.91, "ZBL": 2.83, "Kr–C": 2.265, "Molière": 2.252}, "formulas'_errors_in_%_of_r²SCAN's_distance": {"ZBL": 53.2, "Kr–C": 22.6, "Molière": 21.9}, "of_the_methods_but_Hartree–Fock": {"spread_in_%_of_r²SCAN's_distance": 7.6, "against_ZBL": "all stop the atoms closer together"}}, {"energy_eV": 3, "distance_Å": {"r²SCAN": 1.774, "LDA": 1.732, "PBE0": 1.806, "ωB97M-V": 1.841, "Hartree–Fock": 1.954, "MP2": 1.816, "CCSD(T)": 1.824, "ZBL": 2.416, "Kr–C": 2.0, "Molière": 2.005}, "formulas'_errors_in_%_of_r²SCAN's_distance": {"ZBL": 36.2, "Kr–C": 12.7, "Molière": 13.0}, "of_the_methods_but_Hartree–Fock": {"spread_in_%_of_r²SCAN's_distance": 6.1, "against_ZBL": "all stop the atoms closer together"}}, {"energy_eV": 10, "distance_Å": {"r²SCAN": 1.626, "LDA": 1.595, "PBE0": 1.639, "ωB97M-V": 1.656, "Hartree–Fock": 1.719, "MP2": 1.632, "CCSD(T)": 1.648, "ZBL": 1.99, "Kr–C": 1.716, "Molière": 1.739}, "formulas'_errors_in_%_of_r²SCAN's_distance": {"ZBL": 22.3, "Kr–C": 5.5, "Molière": 6.9}, "of_the_methods_but_Hartree–Fock": {"spread_in_%_of_r²SCAN's_distance": 3.7, "against_ZBL": "all stop the atoms closer together"}}, {"energy_eV": 30, "distance_Å": {"r²SCAN": 1.427, "LDA": 1.41, "PBE0": 1.43, "ωB97M-V": 1.436, "Hartree–Fock": 1.462, "MP2": 1.427, "CCSD(T)": 1.434, "ZBL": 1.636, "Kr–C": 1.462, "Molière": 1.5}, "formulas'_errors_in_%_of_r²SCAN's_distance": {"ZBL": 14.7, "Kr–C": 2.5, "Molière": 5.1}, "of_the_methods_but_Hartree–Fock": {"spread_in_%_of_r²SCAN's_distance": 1.8, "against_ZBL": "all stop the atoms closer together"}}, {"energy_eV": 100, "distance_Å": {"r²SCAN": 1.183, "LDA": 1.178, "PBE0": 1.183, "ωB97M-V": 1.185, "Hartree–Fock": 1.19, "MP2": 1.185, "CCSD(T)": 1.186, "ZBL": 1.294, "Kr–C": 1.192, "Molière": 1.244}, "formulas'_errors_in_%_of_r²SCAN's_distance": {"ZBL": 9.4, "Kr–C": 0.8, "Molière": 5.2}, "of_the_methods_but_Hartree–Fock": {"spread_in_%_of_r²SCAN's_distance": 0.7, "against_ZBL": "all stop the atoms closer together"}}, {"energy_eV": 300, "distance_Å": {"r²SCAN": 0.961, "LDA": 0.959, "PBE0": 0.961, "ωB97M-V": 0.962, "Hartree–Fock": 0.963, "ZBL": 1.022, "Kr–C": 0.958, "Molière": 1.019}, "formulas'_errors_in_%_of_r²SCAN's_distance": {"ZBL": 6.4, "Kr–C": -0.2, "Molière": 6.0}, "of_the_methods_but_Hartree–Fock": {"spread_in_%_of_r²SCAN's_distance": 0.3, "against_ZBL": "all stop the atoms closer together"}}, {"energy_eV": 1000, "distance_Å": {"r²SCAN": 0.732, "LDA": 0.731, "PBE0": 0.732, "ωB97M-V": 0.733, "Hartree–Fock": 0.733, "ZBL": 0.763, "Kr–C": 0.722, "Molière": 0.782}, "formulas'_errors_in_%_of_r²SCAN's_distance": {"ZBL": 4.2, "Kr–C": -1.3, "Molière": 6.8}, "of_the_methods_but_Hartree–Fock": {"spread_in_%_of_r²SCAN's_distance": 0.2, "against_ZBL": "all stop the atoms closer together"}}, {"energy_eV": 3000, "distance_Å": {"r²SCAN": 0.539, "LDA": 0.538, "PBE0": 0.539, "ωB97M-V": 0.539, "Hartree–Fock": 0.539, "ZBL": 0.561, "Kr–C": 0.534, "Molière": 0.581}, "formulas'_errors_in_%_of_r²SCAN's_distance": {"ZBL": 4.1, "Kr–C": -0.9, "Molière": 7.9}, "of_the_methods_but_Hartree–Fock": {"spread_in_%_of_r²SCAN's_distance": 0.1, "against_ZBL": "all stop the atoms closer together"}}]}, "momentum_transfer_cross_section": {"about": "The classical scattering integral of 1 − cos θ over the impact area, at that energy in the centre-of-mass frame, by our own quadrature. A calculated curve counts only where it's positive, so the pair's attraction is left out. The nuclear stopping is the energy that the moving atom loses to one at rest, integrated over the impact area, and so is that area times half its loss in a head-on collision. It's for the elements' mean masses, and leaves out electronic stopping.", "values": [{"energy_eV": 100, "area_Å²": {"r²SCAN": 4.97, "LDA": 4.91, "PBE0": 4.97, "ωB97M-V": 4.98, "Hartree–Fock": 5.04, "MP2": 4.97, "CCSD(T)": 4.99, "ZBL": 6.04, "Kr–C": 5.04, "Molière": 5.43}, "formulas'_errors_in_%_of_r²SCAN's_area": {"ZBL": 21.5, "Kr–C": 1.5, "Molière": 9.2}, "nuclear_stopping": {"Pd on Os": {"energy_in_the_laboratory_eV": 156, "eV_Å²": {"r²SCAN": 357.0, "ZBL": 433.0}}, "Os on Pd": {"energy_in_the_laboratory_eV": 279, "eV_Å²": {"r²SCAN": 637.0, "ZBL": 774.0}}}}, {"energy_eV": 300, "area_Å²": {"r²SCAN": 3.35, "LDA": 3.33, "PBE0": 3.35, "ωB97M-V": 3.35, "Hartree–Fock": 3.35, "ZBL": 3.83, "Kr–C": 3.34, "Molière": 3.72}, "formulas'_errors_in_%_of_r²SCAN's_area": {"ZBL": 14.4, "Kr–C": -0.3, "Molière": 11.1}, "nuclear_stopping": {"Pd on Os": {"energy_in_the_laboratory_eV": 468, "eV_Å²": {"r²SCAN": 721.0, "ZBL": 825.0}}, "Os on Pd": {"energy_in_the_laboratory_eV": 836, "eV_Å²": {"r²SCAN": 1290.0, "ZBL": 1470.0}}}}, {"energy_eV": 1000, "area_Å²": {"r²SCAN": 2.01, "LDA": 2.0, "PBE0": 2.01, "ωB97M-V": 2.01, "Hartree–Fock": 2.01, "ZBL": 2.2, "Kr–C": 1.96, "Molière": 2.28}, "formulas'_errors_in_%_of_r²SCAN's_area": {"ZBL": 9.5, "Kr–C": -2.1, "Molière": 13.4}, "nuclear_stopping": {"Pd on Os": {"energy_in_the_laboratory_eV": 1559, "eV_Å²": {"r²SCAN": 1440.0, "ZBL": 1580.0}}, "Os on Pd": {"energy_in_the_laboratory_eV": 2788, "eV_Å²": {"r²SCAN": 2570.0, "ZBL": 2820.0}}}}, {"energy_eV": 3000, "area_Å²": {"r²SCAN": 1.14, "LDA": 1.14, "PBE0": 1.14, "ωB97M-V": 1.14, "Hartree–Fock": 1.14, "ZBL": 1.23, "Kr–C": 1.11, "Molière": 1.32}, "formulas'_errors_in_%_of_r²SCAN's_area": {"ZBL": 7.9, "Kr–C": -2.5, "Molière": 15.6}, "nuclear_stopping": {"Pd on Os": {"energy_in_the_laboratory_eV": 4678, "eV_Å²": {"r²SCAN": 2460.0, "ZBL": 2650.0}}, "Os on Pd": {"energy_in_the_laboratory_eV": 8363, "eV_Å²": {"r²SCAN": 4390.0, "ZBL": 4740.0}}}}]}, "electronic_states": {"about": "In r²SCAN. The screening is the energy as a share of the bare nuclei's repulsion. The spin is the excess of electrons with one spin over those with the other, or 2S. Where S² is well over S(S + 1), the determinant mixes several spin states, and its spin needn't be the true ground state's. Other methods' spins are given where their lowest configuration's differs. A dipole is positive if the second atom's end is. The next configuration's energy is over the lowest's, and is given only where one that was run lies within 1 eV. It has to differ in its numbers of σ, π, δ or φ electrons, or of doubly filled orbitals.", "values": [{"distance_Å": 0.4, "screening": 0.0623, "electrons": "43 σ, 50 π, 24 δ, 5 φ", "spin": 4, "S²": 6.01, "highest_filled_level_eV": -4.87, "dipole_D": -1.48, "next_configuration_eV": 0.48, "starts_tried": 17}, {"distance_Å": 0.45, "screening": 0.0485, "electrons": "43 σ, 51 π, 24 δ, 4 φ", "spin": 2, "S²": 2.23, "highest_filled_level_eV": -4.19, "dipole_D": 0.87, "next_configuration_eV": 0.31, "starts_tried": 18}, {"distance_Å": 0.5, "screening": 0.0382, "electrons": "43 σ, 51 π, 24 δ, 4 φ", "spin": 2, "S²": 2.02, "highest_filled_level_eV": -3.92, "dipole_D": -0.23, "next_configuration_eV": 0.18, "starts_tried": 18}, {"distance_Å": 0.6, "screening": 0.0248, "electrons": "44 σ, 50 π, 24 δ, 4 φ", "spin": 4, "S²": 6.01, "highest_filled_level_eV": -4.73, "dipole_D": 0.25, "next_configuration_eV": 0.85, "starts_tried": 22}, {"distance_Å": 0.7, "screening": 0.0166, "electrons": "44 σ, 50 π, 24 δ, 4 φ", "spin": 2, "S²": 2.66, "highest_filled_level_eV": -4.66, "dipole_D": -0.24, "spin_in_other_methods": {"Hartree–Fock": 4}, "next_configuration_eV": 0.14, "starts_tried": 23}, {"distance_Å": 0.8, "screening": 0.011, "electrons": "44 σ, 50 π, 24 δ, 4 φ", "spin": 2, "S²": 2.06, "highest_filled_level_eV": -4.38, "dipole_D": 1.08, "spin_in_other_methods": {"Hartree–Fock": 4}, "next_configuration_eV": 0.57, "starts_tried": 19}, {"distance_Å": 0.9, "screening": 0.00732, "electrons": "44 σ, 50 π, 24 δ, 4 φ", "spin": 2, "S²": 2.02, "highest_filled_level_eV": -4.65, "dipole_D": 1.04, "spin_in_other_methods": {"Hartree–Fock": 4}, "next_configuration_eV": 0.48, "starts_tried": 18}, {"distance_Å": 1.0, "screening": 0.00489, "electrons": "44 σ, 50 π, 24 δ, 4 φ", "spin": 2, "S²": 2.06, "highest_filled_level_eV": -4.51, "dipole_D": 0.88, "spin_in_other_methods": {"Hartree–Fock": 4}, "next_configuration_eV": 0.14, "starts_tried": 19}, {"distance_Å": 1.1, "screening": 0.00328, "electrons": "45 σ, 49 π, 24 δ, 4 φ", "spin": 2, "S²": 2.01, "highest_filled_level_eV": -4.48, "dipole_D": 0.21, "next_configuration_eV": 0.21, "starts_tried": 19}, {"distance_Å": 1.2, "screening": 0.0022, "electrons": "45 σ, 49 π, 24 δ, 4 φ", "spin": 2, "S²": 2.01, "highest_filled_level_eV": -4.2, "dipole_D": 0.27, "spin_in_other_methods": {"LDA": 0, "ωB97M-V": 0, "CCSD(T)": 0}, "next_configuration_eV": 0.07, "starts_tried": 19}, {"distance_Å": 1.3, "screening": 0.00145, "electrons": "46 σ, 48 π, 24 δ, 4 φ", "spin": 0, "S²": 0.0, "highest_filled_level_eV": -4.25, "dipole_D": 0.68, "spin_in_other_methods": {"Hartree–Fock": 2}, "next_configuration_eV": 0.14, "starts_tried": 18}, {"distance_Å": 1.4, "screening": 0.000955, "electrons": "45 σ, 49 π, 24 δ, 4 φ", "spin": 2, "S²": 2.01, "highest_filled_level_eV": -3.78, "dipole_D": 0.61, "spin_in_other_methods": {"LDA": 0, "PBE0": 0, "ωB97M-V": 0, "MP2": 0, "CCSD(T)": 0}, "next_configuration_eV": 0.02, "starts_tried": 20}, {"distance_Å": 1.5, "screening": 0.000609, "electrons": "45 σ, 49 π, 24 δ, 4 φ", "spin": 2, "S²": 2.01, "highest_filled_level_eV": -4.09, "dipole_D": 0.19, "spin_in_other_methods": {"MP2": 0}, "next_configuration_eV": 0.44, "starts_tried": 20}, {"distance_Å": 1.6, "screening": 0.000375, "electrons": "45 σ, 50 π, 23 δ, 4 φ", "spin": 4, "S²": 6.02, "highest_filled_level_eV": -4.57, "dipole_D": 0.5, "spin_in_other_methods": {"LDA": 2, "PBE0": 2, "ωB97M-V": 2, "MP2": 0, "CCSD(T)": 2}, "next_configuration_eV": 0.05, "starts_tried": 23}, {"distance_Å": 1.8, "screening": 7.99e-05, "electrons": "45 σ, 50 π, 23 δ, 4 φ", "spin": 4, "S²": 6.03, "highest_filled_level_eV": -4.55, "dipole_D": -0.02, "next_configuration_eV": 0.8, "starts_tried": 21}, {"distance_Å": 2.0, "screening": -5.84e-05, "electrons": "45 σ, 50 π, 23 δ, 4 φ", "spin": 4, "S²": 6.04, "highest_filled_level_eV": -4.15, "dipole_D": -0.71, "next_configuration_eV": 0.7, "starts_tried": 19}, {"distance_Å": 2.2, "screening": -0.000116, "electrons": "45 σ, 50 π, 23 δ, 4 φ", "spin": 4, "S²": 6.08, "highest_filled_level_eV": -4.15, "dipole_D": -0.92, "next_configuration_eV": 0.46, "starts_tried": 18}]}, "convergence_with_the_basis": [{"distance_Å": 0.5, "r²SCAN_eV": {"double_zeta": 3881.9, "triple_zeta": 3846.6, "quadruple_zeta": 3837.7}, "triple_over_quadruple_in_%": 0.2}, {"distance_Å": 1.0, "r²SCAN_eV": {"double_zeta": 251.6, "triple_zeta": 246.3, "quadruple_zeta": 244.2}, "triple_over_quadruple_in_%": 0.9}, {"distance_Å": 1.4, "r²SCAN_eV": {"double_zeta": 35.49, "triple_zeta": 34.34, "quadruple_zeta": 34.05}, "triple_over_quadruple_in_%": 0.9}, {"distance_Å": 1.8, "r²SCAN_eV": {"double_zeta": 2.447, "triple_zeta": 2.236, "quadruple_zeta": 2.19}, "triple_over_quadruple_in_%": 2.1}], "against_VASP": {"about": "How close VASP's PAW files can come. These are other runs than those above: r²SCAN without spin and with Fermi smearing of 0.3 eV, for the pair and its atoms, so that both codes treat spin and occupations alike. The values are free energies. VASP had its PBE-made files, a cubic box of 11 Å and the stated cutoff. Its error is against PySCF with all electrons, and includes those of its frozen cores, its overlapping spheres, its cutoff and its box, and that of PySCF's basis. The box's reached 3.5% in tests with Cs, at 3 eV. VASP's error is given as a percentage only where the all-electron repulsion is over 3 eV. A null is a run that didn't converge or finish, as VASP's may not where its spheres overlap far.", "values": [{"distance_Å": 1.1, "all_electrons_eV": 148.5, "VASP_eV": {"Pd and Os at 400 eV": 56.22, "Pd_pv and Os_pv at 400 eV": 166.1, "Pd_sv_GW and Os_sv_GW at 900 eV": 174.7}, "error_in_%": {"Pd and Os at 400 eV": -62.1, "Pd_pv and Os_pv at 400 eV": 11.9, "Pd_sv_GW and Os_sv_GW at 900 eV": 17.7}}, {"distance_Å": 1.2, "all_electrons_eV": 90.27, "VASP_eV": {"Pd and Os at 400 eV": 35.46, "Pd_pv and Os_pv at 400 eV": 105.7, "Pd_sv_GW and Os_sv_GW at 900 eV": 104.9}, "error_in_%": {"Pd and Os at 400 eV": -60.7, "Pd_pv and Os_pv at 400 eV": 17.0, "Pd_sv_GW and Os_sv_GW at 900 eV": 16.2}}, {"distance_Å": 1.3, "all_electrons_eV": 54.57, "VASP_eV": {"Pd and Os at 400 eV": 23.42, "Pd_pv and Os_pv at 400 eV": 65.97, "Pd_sv_GW and Os_sv_GW at 900 eV": 61.47}, "error_in_%": {"Pd and Os at 400 eV": -57.1, "Pd_pv and Os_pv at 400 eV": 20.9, "Pd_sv_GW and Os_sv_GW at 900 eV": 12.7}}, {"distance_Å": 1.4, "all_electrons_eV": 32.48, "VASP_eV": {"Pd and Os at 400 eV": 16.12, "Pd_pv and Os_pv at 400 eV": 40.18, "Pd_sv_GW and Os_sv_GW at 900 eV": 35.33}, "error_in_%": {"Pd and Os at 400 eV": -50.4, "Pd_pv and Os_pv at 400 eV": 23.7, "Pd_sv_GW and Os_sv_GW at 900 eV": 8.8}}, {"distance_Å": 1.5, "all_electrons_eV": 18.69, "VASP_eV": {"Pd and Os at 400 eV": 10.84, "Pd_pv and Os_pv at 400 eV": 23.62, "Pd_sv_GW and Os_sv_GW at 900 eV": 19.84}, "error_in_%": {"Pd and Os at 400 eV": -42.0, "Pd_pv and Os_pv at 400 eV": 26.3, "Pd_sv_GW and Os_sv_GW at 900 eV": 6.1}}, {"distance_Å": 1.6, "all_electrons_eV": 10.04, "VASP_eV": {"Pd and Os at 400 eV": 6.472, "Pd_pv and Os_pv at 400 eV": 13.02, "Pd_sv_GW and Os_sv_GW at 900 eV": 10.57}, "error_in_%": {"Pd and Os at 400 eV": -35.5, "Pd_pv and Os_pv at 400 eV": 29.7, "Pd_sv_GW and Os_sv_GW at 900 eV": 5.3}}, {"distance_Å": 1.8, "all_electrons_eV": 1.159, "VASP_eV": {"Pd and Os at 400 eV": 0.364, "Pd_pv and Os_pv at 400 eV": 2.059, "Pd_sv_GW and Os_sv_GW at 900 eV": 1.299}}, {"distance_Å": 2.0, "all_electrons_eV": -2.235, "VASP_eV": {"Pd and Os at 400 eV": -2.45, "Pd_pv and Os_pv at 400 eV": -2.009, "Pd_sv_GW and Os_sv_GW at 900 eV": -2.212}}, {"distance_Å": 2.2, "all_electrons_eV": -3.24, "VASP_eV": {"Pd and Os at 400 eV": -3.307, "Pd_pv and Os_pv at 400 eV": -3.185, "Pd_sv_GW and Os_sv_GW at 900 eV": -3.238}}, {"distance_Å": 2.4, "all_electrons_eV": -3.213, "VASP_eV": {"Pd and Os at 400 eV": -3.247, "Pd_pv and Os_pv at 400 eV": -3.196, "Pd_sv_GW and Os_sv_GW at 900 eV": -3.211}}]}, "notes_on_the_results": {"doubts": ["At 1.8 Å a coupled-cluster amplitude is over 0.25, so one determinant describes the pair poorly, and MP2 and CCSD(T) are less sure there."]}, "run_times": ["a free atom's levels in PySCF, in r²SCAN and then Hartree–Fock, to choose its frozen core, 2 runs (1 atoms): 4 to 20 s each on 16 vCPUs (AMD EPYC).", "all-electron runs of a free atom in PySCF: a search of its configurations in r²SCAN, and then LDA, PBE0, ωB97M-V, Hartree–Fock, MP2 and CCSD(T), 2 runs (1 atoms): 70 to 340 s each on 16 vCPUs (AMD EPYC, Intel Xeon).", "all-electron runs of the pair at each distance in PySCF: a search of its configurations in r²SCAN, and then LDA, PBE0, ωB97M-V, Hartree–Fock, MP2 and CCSD(T) (2 atoms): 11,504 s on 32 vCPUs (AMD EPYC).", "a search of the pair's configurations, in all-electron Hartree–Fock in PySCF (2 atoms): 5,038 s on 32 vCPUs (AMD EPYC).", "all-electron runs of a free atom in PySCF, from each high-spin filling of its s and d orbitals: r²SCAN, LDA, PBE0, ωB97M-V, Hartree–Fock, MP2 and CCSD(T), 2 runs (1 atoms): 49 to 631 s each on 16 vCPUs (AMD EPYC).", "all-electron r²SCAN single points without spin in PySCF, of the pair and its atoms (2 atoms): 376 s on 16 vCPUs (AMD EPYC)."]}